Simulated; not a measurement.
{"step": "AlH3Br* → AlH3* + Br*", "face": "γ-TiAl(110)", "about": "Part of a network of reactions for the thermal atomic layer deposition of TiAl on itself. The slab was cut from the crystal at rev-vdW-DF2's lattice (a = 2.808, c = 4.064 Å), and is 8.4 Å thick, with its lowest 57% of atoms held and Al outermost. Its indices are those of the usual four-atom cell, whose a is √2 times that one. In rev-vdW-DF2 it had the lowest surface energy, by only 1 to 3%, of 8 endings of 5 low-index faces that aren't polar, each in its smallest cell, at chemical potentials midway between those of the film's equilibria with its two neighbouring solids. In rev-vdW-DF2's tests of this slab with Cl, CO and an adatom, a finer k-mesh than the energies' moved an energy of adsorption by up to 0.02 eV (1.3%), a wider cell (where the site was the same) by 0.02 eV (1.4%), and more held layers by 0.09 eV (6.0%), where the percentages are of those energies' mean size. The film is taken to be this form of the crystal, though it may grow in another, or be amorphous. The clean slab has no moment in rev-vdW-DF2, but r²SCAN+rVV10 has a magnetic state that is 5 meV an atom lower, which isn't used.", "method": "Plane-wave PAW DFT in our DFT code. rev-vdW-DF2 made the structures and vibrations, from starts that learned potentials proposed, and r²SCAN+rVV10, optB88-vdW and RPBE are single points on those structures. optB88-vdW is close kin to rev-vdW-DF2, so their agreement shows little, and RPBE has no dispersion, so it binds large fragments too weakly. A star marks what is adsorbed. Each fragment is alone in its cell on a clean face, where a film that grows is crowded and rough. Energies are electronic, with no zero-point energy unless they say so. The slab is Al48Ti36, with its lowest 48 atoms held, in a cell of 1.37 nm² by 25 Å, with a dipole correction. Its k-mesh is 2×2 shifted for structures and 3×3 for energies, which are extrapolated from a Gaussian smearing of 0.2 eV. Each energy had a search for lower electronic states. rev-vdW-DF2's also tested for a magnet, and the other methods have spin only where it found one. Wavenumbers are with the slab held still, so by the reduced mass the stretch of a bond to one of its atoms is too low, by up to about half where that atom is much the lighter. Reactants and products are each at their lowest found, and apart, from runs that aren't among those timed here. Atoms count as bonded within 1.22 times the sum of their covalent radii plus 0.1 Å, and hollows of different stacking aren't told apart.", "search": "The learned potential PET-MAD began 18 scans and 40 guesses with the bonds half made, and refined the lowest, which it also tried at 24 other places. Another learned potential climbed from 32 copies of the lowest tops. A second search began from a low pose of AlH3Br* that DFT had relaxed, and DFT also tried pulling that apart. DFT tried 3 of the lowest paths, and a lower one may exist. Moves between sites and conformers are taken to be faster than the step. One calculator jumped between all these structures, which is the likely cause of any warning on its trajectory's energy.", "known_errors": ["Against 15 barriers of small molecules on Ru, Rh, Ir and NiAl, derived from measurements (three are those of functionals that match molecular beams, one of them RPBE), the mean absolute error was 0.41 eV (46% of the mean size) in rev-vdW-DF2, 0.50 (55%) in r²SCAN+rVV10, 0.35 (39%) in optB88-vdW and 0.16 (18%) in RPBE. On average rev-vdW-DF2 put the 7 from the gas 0.56 eV (77%) too low, the 5 splittings on the surface 0.29 eV (31%) too low and the 3 recombinations 0.28 eV (22%) too high. In rev-vdW-DF2, 29 differences between them of over 0.2 eV (0.87 on average) were 58% off, and 86% had the right sign. So rev-vdW-DF2 missed our pass mark (0.2 eV and 25%, with differences under 50% off and 85% right in sign). RPBE met it. Trends between faces are barely tested. No measured case had a halogen, a precursor or a large ligand, or was on Mo or a silicide.", "In all 26 whole reactions that were checked against tabulated enthalpies (of metal halides, carbonyls and RuO₄), all four methods put the way from the gaseous precursor to the film too far uphill, by a mean 1.6 to 1.9 eV a molecule (47% to 57% of the mean size). Their spread doesn't show this error, and how it's shared among the steps is unknown.", "A random 162 steps were searched again on PET-MAD alone, about three times as hard and from another seed. In rev-vdW-DF2 its top was over 0.1 eV lower (about 14% of a typical barrier) in 24, and that much higher in 11. Only 10 of the lower ones were converged saddles that lead to the products, and those were at most 0.5 eV lower.", "As a test of the program alone, VASP made r²SCAN+rVV10 single points on the same structures for 1099 steps of smaller fragments without spin. Its barriers differed from our DFT code's by a mean 0.004 eV (0.6% of their mean size), and by at most 0.03."], "outcome": "The top is a saddle that was converged on DFT's forces, with a negative curvature along its mode. DFT relaxations from its two sides gave the structures before and after it. Those could stop at 0.05 eV/Å, so either may be a shelf and no true minimum.", "top_above_the_reactants_eV": {"rev-vdW-DF2": 0.58, "r²SCAN+rVV10": 0.7, "optB88-vdW": 0.59, "RPBE": 0.66, "range": "0.12 eV, 19% of their mean size (0.12 eV without RPBE)"}, "reaction_energy_eV": {"rev-vdW-DF2": 0.54, "r²SCAN+rVV10": 0.63, "optB88-vdW": 0.56, "RPBE": 0.59, "range": "0.09 eV, 16% of their mean size (0.09 eV without RPBE)", "signs": "agree"}, "rates": {"about": "By transition-state theory, at kT/h over the highest in free energy of the top and the two sides, with no tunnelling, diffusion or count of equivalent paths. Where two fragments meet, a constant is per site, and is to be multiplied by both coverages. The adsorbate's atoms vibrate harmonically on a rigid slab, with imaginary modes and those under 50 cm⁻¹ raised to that, which understates the entropy of what is loosely bound.", "°C": [200, 300, 400], "forward": {"rev-vdW-DF2_zero_point_change_to_the_top_eV": -0.03, "rev-vdW-DF2_prefactor_over_the_top_at_300_°C_per_s": "5.5e+12", "log10_rate_constant_per_s": {"rev-vdW-DF2": [6.8, 7.9, 8.7], "r²SCAN+rVV10": [5.5, 6.8, 7.8], "optB88-vdW": [6.8, 7.9, 8.7], "RPBE": [6.0, 7.2, 8.1], "range": [1.3, 1.1, 0.9], "range_without_RPBE": [1.3, 1.1, 0.9]}}, "backward": {"rev-vdW-DF2_zero_point_change_to_the_top_eV": 0.02, "rev-vdW-DF2_prefactor_over_the_top_at_300_°C_per_s": "2.7e+12", "log10_rate_constant_per_s": {"rev-vdW-DF2": [11.8, 11.9, 12.0], "r²SCAN+rVV10": [11.5, 11.6, 11.8], "optB88-vdW": [12.0, 12.1, 12.1], "RPBE": [11.5, 11.7, 11.8], "range": [0.5, 0.5, 0.3], "range_without_RPBE": [0.5, 0.5, 0.3]}}}, "in_rev-vdW-DF2": {"apart": {"AlH3Br*": "Al to 4 Al and 1 Ti; H to 2 Ti; H to 1 Al (×2)", "AlH3*": "Al to 2 Al and 2 Ti; H to 1 Al; H to 1 Al and 1 Ti", "Br*": "Br to 2 Al"}, "along_the_path": {"before": {"eV_against_the_top_on_the_structures_mesh": -0.58, "parting_Al1–Br2_Å": 2.31, "bonded": "Al to 4 Al and 1 Ti; H to 2 Ti; H to 1 Al (×2)"}, "top": {"eV_against_the_top_on_the_structures_mesh": 0.0, "parting_Al1–Br2_Å": 2.93, "bonded": "Al to 4 Al and 1 Ti; Br to 1 Al; H to 1 Al and 2 Ti; H to 1 Al"}, "after": {"eV_against_the_top_on_the_structures_mesh": -0.19, "parting_Al1–Br2_Å": 3.68, "bonded": "Al to 4 Al and 1 Ti; Br to 2 Al; H to 1 Al and 2 Ti; H to 1 Al"}}, "at_the_top": {"bonds_to_the_slab_Å": {"Al1–Ti(s)": [2.68], "Al1–Al(s)": [2.88, 2.92, 2.96, 2.98], "Br2–Al(s)": [2.47], "H3–Ti(s)": [1.86, 1.89], "H3–Al(s)": [1.88], "H4–Al(s)": [1.66]}, "own_bonds_Å": {"Al1–Br2": 2.93, "Al1–H5": 1.59}, "bader_charge_e": -1.91, "bader_charges_e": {"Al1": 1.15, "Br2": -0.78, "H3": -0.82, "H4": -0.79, "H5": -0.66}, "work_function_eV": {"clean": 4.29, "with_it": 4.68}, "d_band_centre_of_the_bonded_atoms_when_clean_eV": 1.13, "largest_move_of_a_slab_atom_Å": 0.46, "wavenumbers_cm-1": "53i 32 86 143 160 226 295 479 531 676 748 1230 1268 1568 1845", "structure_Å": "Al1 0.00 0.00 1.44; Br2 -1.72 2.16 2.43; H3 0.47 -1.29 -0.10; H4 1.70 -1.04 1.83; H5 -0.45 -0.63 2.83; Ti(s) -0.05 0.09 -1.24; Al(s) 2.01 1.54 -0.01; Al(s) -2.21 1.49 0.11; Al(s) 2.30 -1.30 0.30; Al(s) -2.24 -1.29 -0.01; Ti(s) -0.01 -2.66 -1.31"}}, "doubts": ["Some of these results are doubtful; see the notes after them."], "notes_on_the_results": {"doubts": ["AlH3Br* is 0.11 eV higher in rev-vdW-DF2 in the lowest pose found with no bond past the usual limit."]}, "run_times": ["a search for a fragment's poses with the learned potential PET-MAD (89 atoms): 254 s on 16 vCPUs (AMD EPYC).", "a search for a step's saddles with the learned potential PET-MAD, 2 runs (89 atoms): 1,141 to 1,594 s each on 16 vCPUs (AMD EPYC, Intel Xeon).", "rev-vdW-DF2 search for a saddle and its ends in our DFT code, with the learned potential PET-MAD choosing the steps, 4 runs (89 atoms): 265 to 1,917 s each on 16 vCPUs (AMD EPYC, Intel Xeon).", "rev-vdW-DF2 relaxation of a slab in our DFT code (84 atoms): 24 s on 16 vCPUs (AMD EPYC).", "rev-vdW-DF2 single point on a slab in our DFT code, with a search for lower electronic states, 3 runs (84 to 89 atoms): 22 to 527 s each on 16 vCPUs (AMD EPYC, Intel Xeon).", "r²SCAN+rVV10 single point on a slab in our DFT code, with a search for lower electronic states, 2 runs (84 to 89 atoms): 85 to 195 s each on 16 vCPUs (AMD EPYC, Intel Xeon).", "optB88-vdW single point on a slab in our DFT code, with a search for lower electronic states, 2 runs (84 to 89 atoms): 35 to 141 s each on 16 vCPUs (AMD EPYC, Intel Xeon).", "RPBE single point on a slab in our DFT code, with a search for lower electronic states, 2 runs (84 to 89 atoms): 26 to 90 s each on 16 vCPUs (AMD EPYC, Intel Xeon).", "searches for saddles and their ends with a learned potential, and not DFT (89 atoms): 7 s on one shared H100.", "rev-vdW-DF2 force constants of an adsorbate by finite differences in our DFT code (89 atoms): 747 s on 16 vCPUs (Intel Xeon)."]}